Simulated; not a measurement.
{"fragment": "CH2OH", "formula": "CH3O", "covered_by": "hfac*, 3 in the cell, or 1.6 a nm²", "abbreviations": {"hfac": "hexafluoroacetylacetonate, C5HO2F6"}, "face": "Ir(211)", "about": "Part of a network of reactions for the thermal atomic layer deposition of Ir on itself. The slab was cut from the crystal at rev-vdW-DF2's lattice (a = 3.859 Å), and is 8.5 Å thick, with its lowest 50% of atoms held. It has (111) terraces three atoms wide, between (100) steps. In rev-vdW-DF2's tests of this slab with Cl, CO and an adatom, a finer k-mesh than the energies' moved an energy of adsorption by up to 0.008 eV (0.4%), a wider cell (where the site was the same) by 0.009 eV (0.5%), and more held layers by 0.02 eV (1.2%), where the percentages are of those energies' mean size.", "method": "Plane-wave PAW DFT in our DFT code. rev-vdW-DF2 made the structures and vibrations, from starts that learned potentials proposed, and r²SCAN+rVV10, optB88-vdW and RPBE are single points on those structures. optB88-vdW is close kin to rev-vdW-DF2, so their agreement shows little. RPBE has no dispersion, so it binds large fragments too weakly, to the slab and to each other. A star marks what is adsorbed. Energies are electronic, with no zero-point energy unless they say so. PET-MAD ran with D3 dispersion. The slab is Ir120, with its lowest 60 atoms held, in a cell of 1.82 nm² by 27.5 Å, with a dipole correction. Its k-mesh is 2×2 shifted for structures and 2×2 shifted for energies, which are extrapolated from a Gaussian smearing of 0.2 eV. Each energy had a search for lower electronic states. rev-vdW-DF2's also tested for a magnet, and the other methods have spin only where it found one. In a bond or a structure the slab's atoms are marked (s) and the layer's (l), and z is from the slab's highest atom under the layer alone. Atoms count as bonded within 1.22 times the sum of their covalent radii plus 0.1 Å, and hollows of different stacking aren't told apart. Wavenumbers are with the slab held still, so by the reduced mass the stretch of a bond to one of its atoms is too low, by up to about half where that atom is much the lighter. The layer is held still too, so the stretch of a heavy atom's bond to one of its light atoms can be several times too low. The layer's copies are spectators, and whatever the equation names is added to them. Every structure has that same count, which stay whole on the slab but are arranged anew, and its energy is taken against the layer alone, as its own search arranged it, which needn't be the lowest way. What is added can squeeze the spectators into the rest of a small cell, which can cost more than on a wide face at this coverage. Only a metal atom that is added, bare or in a complex, may bond to spectators, and not if one of its ligands is their like. Any other bond to one counts as another species, and so as another step. Whether such a layer would form, or last at a process's temperature, isn't tested here.", "the_layer_alone_in_rev-vdW-DF2": {"copies_by_their_bonds": {"C to 1 Ir (×2); O to 1 Ir (×2)": 2, "C to 1 Ir (×2); O to 1 Ir": 1}}, "known_errors": ["Against 9 binding energies of H, O and small molecules on Ru, Rh and Ir, derived from measurements, the mean absolute error was 0.33 eV (29% of the mean size) in rev-vdW-DF2, 0.49 (43%) in r²SCAN+rVV10, 0.33 (29%) in optB88-vdW and 0.29 (25%) in RPBE. In rev-vdW-DF2, all of them were too strong. RPBE's error is mostly that of NH₃ and two alkanes, which it binds too weakly or not at all. In rev-vdW-DF2, 7 differences between them of over 0.2 eV (0.61 on average) were 25% off, and 100% had the right sign. So rev-vdW-DF2 missed our pass mark (0.2 eV and 25%, with differences under 50% off and 85% right in sign). Trends between faces are barely tested. No measured case had a halogen, a precursor or a large ligand, or was on Mo or a compound.", "That check is of clean faces. Among spectators only two values were checked, water's binding among O on Ru and CO's barrier to burning among O on Rh (with 0.44 of a layer, against the measured 0.5), and the mean absolute error was 0.18 eV (20% of the mean size) in rev-vdW-DF2, 0.33 (37%) in r²SCAN+rVV10, 0.18 (21%) in optB88-vdW and 0.27 (30%) in RPBE. These are too few for a pass.", "A lower arrangement may exist. A fragment that is no step's reactant has seldom had such a start.", "Of 161 random states and tops on covered faces, a search twice as long from another seed found one lower by over 0.1 eV for 29 (18%), by 1.12 eV at most, and only a higher one for 25. It found one for 1 of the 2 that had none.", "In 14 random cases with no spin in the narrower cells, VASP's r²SCAN+rVV10 gave the saddles' heights over their two ends within 0.008 eV of this program's on average (1.0% of their mean size), and 0.04 eV at worst."], "search": "The learned potential PET-MAD relaxed 66 starts, and then 32 changes to the lowest. Some were set aside, as it bonded to a spectator (6 starts); it broke up (5 starts); a spectator broke up (1 start). Another learned potential relaxed the lowest again. DFT relaxed 4 of the proposed structures.", "reaction": "CH4(g) + H2O(g) → CH2OH* + 1.5 H2(g)", "its_energy_eV": {"covered": {"rev-vdW-DF2": -0.12, "r²SCAN+rVV10": -0.21, "optB88-vdW": -0.09, "RPBE": 0.68, "range": "0.89 eV, 324% of their mean size (0.12 eV without RPBE)", "signs": "differ, but only by RPBE's"}}, "in_rev-vdW-DF2": {"bonded": "C to 1 Ir; O to 1 Ir", "bonds_to_the_slab_Å": {"C1–Ir(s)": [2.06], "O4–Ir(s)": [2.19]}, "own_bonds_Å": {"C1–H2": 1.1, "C1–H3": 1.1, "C1–O4": 1.49, "O4–H5": 0.98}, "bader_charge_e": -0.04, "bader_charges_e": {"C1": 0.22, "H2": 0.08, "H3": 0.06, "O4": -0.98, "H5": 0.59}, "work_function_eV": {"the_layer_alone": 5.92, "with_it": 5.56}, "wavenumbers_cm-1": "61 126 175 347 537 554 642 785 1056 1165 1256 1379 2954 3033 3607", "to_the_nearest_spectators_Å": ["H2–F(l) 2.61", "O4–O(l) 3.65", "H3–F(l) 3.75"], "structure_Å": "C1 0.00 0.00 1.89; H2 1.07 0.01 2.12; H3 -0.56 -0.61 2.61; O4 -0.44 1.41 2.02; H5 -1.30 1.45 2.48; Ir(s) -0.28 -0.66 -0.05; Ir(s) -0.76 1.97 -0.08; F(l) 2.29 1.63 3.76; O(l) -1.61 4.88 1.99; F(l) -3.39 -3.00 1.99"}, "notes": ["So that value says nothing of the layer's effect, and isn't given."], "run_times": ["a search for a fragment's layers with the learned potential PET-MAD (218 atoms): 7,757 s on 16 vCPUs (AMD EPYC).", "anneals by molecular dynamics, and relaxations with a learned potential, and not DFT (162 atoms): 133 s on one shared H100.", "relaxations with a learned potential, and not DFT, 2 runs (162 to 167 atoms): 2 s each on one shared H100.", "rev-vdW-DF2 relaxation of a slab in our DFT code, 8 runs (162 to 167 atoms): 438 to 1,842 s each on 16 vCPUs (AMD EPYC, Intel Xeon).", "rev-vdW-DF2 single point on a slab in our DFT code, with a search for lower electronic states, 4 runs (162 to 167 atoms): 148 to 1,115 s each on 16 vCPUs (AMD EPYC, Intel Xeon).", "a search for a fragment's poses with the learned potential PET-MAD (125 atoms): 236 s on 16 vCPUs (AMD EPYC).", "a search for a fragment's poses among spectators with the learned potential PET-MAD (167 atoms): 1,529 s on 16 vCPUs (Intel Xeon).", "r²SCAN+rVV10 single point on a slab in our DFT code, with a search for lower electronic states, 2 runs (162 to 167 atoms): 319 s each on 16 vCPUs (AMD EPYC).", "optB88-vdW single point on a slab in our DFT code, with a search for lower electronic states, 2 runs (162 to 167 atoms): 113 to 195 s each on 16 vCPUs (AMD EPYC, Intel Xeon).", "RPBE single point on a slab in our DFT code, with a search for lower electronic states, 2 runs (162 to 167 atoms): 130 to 194 s each on 16 vCPUs (AMD EPYC, Intel Xeon).", "rev-vdW-DF2 force constants of an adsorbate by finite differences in our DFT code (167 atoms): 3,190 s on 16 vCPUs (Intel Xeon)."]}